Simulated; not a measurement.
{"formula": "ScPSe2S2", "space_group": "P-1", "property": "large polarons", "method": {"name": "r²SCAN+rVV10, by Fröhlich's model and Feynman's solution of it, from the band masses, the Born charges and the vibrations at Γ, with the response to a field in r²SCAN", "program": "dft", "known_error": "In our tests on six simple semiconductors and halides, the electrons' coupling lay within 20% of the value that follows from measurements in five (listed by Devreese, arXiv:cond-mat/0004497) and was half of it in CuCl (whose measured phonon we took from memory), and holes, edges of d or f bands and compounds of Pb, Bi or Po weren't tested."}, "notes": ["Spin–orbit coupling is left out. Where an edge is made of the levels of Se, other than s levels, it can change that carrier's mass severalfold, and the other values change with the mass.", "Masses are in electron masses, at the polar phonons' energy from each band edge, and α is the Fröhlich coupling. The model leaves out short-range forces, which can trap a carrier whatever its α.", "Here k is in the reciprocal vectors of the cell that is given.", "The remaining notes are on the crystal's structure and ground state.", "The gap in r²SCAN+rVV10 is typically 20 to 30% too narrow, by our tests."], "caution": "The crystal's structure or ground state is in some doubt; see the notes after the results.", "values": {"electron_frohlich_coupling": 1.16, "electron_polaron_binding_meV": 40, "electron_polaron_mass_m_e": 1.2, "hole_frohlich_coupling": null, "hole_polaron_binding_meV": null, "hole_polaron_mass_m_e": null, "mean_longitudinal_polar_phonon_meV": 34}, "structure": {"cell": {"a": 6.4, "b": 6.719, "c": 6.862, "alpha": 83.04, "beta": 89.08, "gamma": 79.59}, "sites": [["Sc", "2i", 0.2113, 0.187, 0.0672], ["P", "2i", 0.317, 0.7793, 0.81], ["Se", "2i", 0.0702, 0.0563, 0.736], ["Se", "2i", 0.1186, 0.5475, 0.7796], ["S", "2i", 0.4111, 0.7853, 0.0946], ["S", "2i", 0.422, 0.2499, 0.3587]], "relaxed_in": "r²SCAN+rVV10", "starting_structure": "a calculated one from the Open Quantum Materials Database"}, "ground_state": {"method": "r²SCAN+rVV10", "program": "dft", "energy_above_hull_meV_per_atom": 10, "magnetic_order": "none"}, "notes_on_the_results": {"notes": ["ε∞ is 6.14 and ε₀ is 9.23, and 1/ε∞ − 1/ε₀, as a mean over directions, is 0.0514. The longitudinal polar modes that screen most lie between 17 and 66 meV. One mean stands for them only roughly.", "Electrons, at Γ: the conductivity mass is 0.90, and α uses ⟨√m⟩² = 1.4. Summed over the polar modes, α is 1.16, and with a mean phonon of 34 meV the length √(ħ/2mω) is 9.0 Å. The polaron is bound by 40.2 meV, and its mass is 1.2. With the band's anisotropy, the coupling adds to the polaron's mass, to first order, as α = 1.64 would in a round band. By direction and band, the masses run from about 0.58 to 15 or more, so one mass stands for them only roughly.", "Holes, at a point near k = (−0.28, 0.02, 0.18): the conductivity mass is 1.6, and α uses ⟨√m⟩² = 2.0. Summed over the polar modes, α is 1.48, and with a mean phonon of 34 meV the length √(ħ/2mω) is 7.5 Å. The polaron is bound by 51.6 meV, and its mass is 2.2. With the band's anisotropy, the coupling adds to the polaron's mass, to first order, as α = 1.84 would in a round band. By direction and band, the masses run from about 1.1 to 11 or more, so one mass stands for them only roughly. The conductivity mass and the polaron's mass are unsure, since they depend on how the band is interpolated and averaged between the calculated directions. None of these numbers for the holes counts as a value, since in r²SCAN+rVV10 another valley at Γ, or a flat stretch of the band, lies within 0.05 eV of their edge, and the model leaves that out. By another interpolation of the bands, summed over the whole zone with any other valleys, the conductivity mass is about 1.4 instead.", "Each band within 0.12 eV of an edge is calculated out to 0.4 Å⁻¹ from it, and interpolated smoothly between the calculated directions. The conductivity mass is from the carriers' mean squared speed in those bands, by Boltzmann's weights. Their kT is set to two fifths of the phonons' energy, so that a parabolic band's current would be carried at that energy.", "For the coupling and the range of masses, a band is taken as a parabola in each direction, which understates α and the polaron's mass where it flattens further out. Where it doesn't reach the phonons' energy, the parabola is fitted where it comes nearest to that, and is rough. In the coupling, a split-off band counts by its Boltzmann factor at 300 K, or is left out if it's over 0.04 eV away and flat in some direction. A polaron's mass is the conductivity mass times the factor that Feynman's whole solution gives for the ellipsoid that best fits its band.", "The remaining notes are on the crystal's structure and ground state.", "Another structure of this formula, one from OQMD in space group P-1 too but with its atoms arranged differently, lies 6 meV per atom below the crystal."]}, "run_times": {"this_property": ["r²SCAN+rVV10 finite-difference Γ-point phonons with their ground state (12 atoms, 60 k-points): 2.1 min on 16 vCPUs (AMD EPYC).", "r²SCAN DFPT permittivity and Born charges with their ground state (12 atoms, 60 k-points, further k-points of its own for the field's response): 59 s on 16 vCPUs (AMD EPYC).", "r²SCAN+rVV10 single point with band energies, 2 runs (12 atoms, 36 k-points): 14 s (bands at 189 k-points) and 20 s (bands at 392 k-points) on 16 vCPUs (AMD EPYC).", "r²SCAN+rVV10 single point with band energies, 2 runs (12 atoms, 36 k-points): 9 s (bands at 1 k-point) and 14 s (bands at 15 k-points) on 4 vCPUs (AMD EPYC).", "r²SCAN+rVV10 single point with band energies (12 atoms, 36 k-points, bands at 7 k-points): 10 s on 4 vCPUs (Intel Xeon).", "Together these used 61 vCPU-minutes."]}}